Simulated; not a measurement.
{"formula": "Fe4Pd5", "space_group": "P6_3/mcm", "property": "Bader charges", "method": {"name": "r²SCAN, with Bader's analysis of the density", "program": "our DFT code", "known_error": "In our tests on over 100 crystals, our DFT code's and VASP's mean charges of an element differed by 0.01 e in the median, and by about 0.3 e at most, in perchlorates, where our DFT code's match a calculation with all the electrons."}, "notes": ["Sites are numbered by element in the order of the structure's list, and are given only where an element's atoms differ by 0.05 e or more.", "A Bader charge is not an oxidation state: in a salt it's usually smaller, and in an alloy it also counts how the atoms share the space.", "Our own script averages the atoms' charges, and gives any maximum of the density on a bond between two like atoms of a non-metal or metalloid to those atoms.", "Electrons between the atoms, as in an electride, count as an atom's unless the density has a maximum there.", "The remaining notes are on the crystal's structure and ground state.", "r²SCAN puts the magnetic metals Cr, Fe and Co too low in energy beside many of their compounds, so one that has been made can seem unstable, most of all where that element is among its competing phases.", "r²SCAN can give a metal moments that are too large, or that the real one lacks, and can choose the wrong order."], "caution": "The crystal's structure or ground state is in some doubt; see the notes after the results.", "values": {"mean_charges_e": {"Fe": 0.63, "Pd": -0.51}, "charges_of_unlike_sites_e": {"Fe1": 0.44, "Fe2": 0.7, "Pd1": -0.34, "Pd2": -0.62}, "mean_basin_volumes_Å3": {"Fe": 11.1, "Pd": 16.5}}, "structure": {"cell": {"a": 7.493, "c": 5.222}, "sites": [["Fe", "2b", 0, 0, 0], ["Fe", "6g", 0.3361, 0, 0.25], ["Pd", "4d", "1/3", "2/3", 0], ["Pd", "6g", 0.6751, 0, 0.25]], "relaxed_in": "r²SCAN", "starting_structure": "a calculated one from the Alexandria database"}, "ground_state": {"method": "r²SCAN", "program": "our DFT code", "energy_above_hull_meV_per_atom": 75, "magnetic_order": "ferromagnetic"}, "notes_on_the_results": {"notes": ["The remaining notes are on the crystal's structure and ground state.", "Another structure of this formula, one from Alexandria in space group I4/mmm, lies 32 meV per atom below the crystal."]}, "run_times": {"this_property": ["Our DFT code, r²SCAN single point with Bader charges (18 atoms, 490 k-points, spin-polarised): 1.8 min on 16 vCPUs (Intel Xeon)."]}}